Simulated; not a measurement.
{"formula": "Cs2NaTlI4", "space_group": "P2/m", "property": "effective masses", "method": {"name": "r²SCAN+rVV10 without spin–orbit coupling or phonons, as the bare bands' conductivity masses, averaged over each edge's carriers at 300 K", "program": "The DFT code and BoltzTraP2 26.3.1", "known_error": "Without spin–orbit coupling, masses in compounds of Tl, Pb, Bi, Po or At can be far off, and in our tests on two lead chalcogenides were about four times the measured ones or more."}, "notes": ["A carrier's mass is the harmonic mean over directions.", "The distance to the next band is the least at one k-point, among the states within 0.1 eV of the edge.", "Spin–orbit coupling on its heavy atoms can change the masses markedly.", "Coordinates of k are in the reciprocal axes of the conventional cell.", "The remaining notes are on the crystal's structure and ground state.", "Without spin–orbit coupling, the gap in r²SCAN+rVV10 of a halide of Tl or Pb is typically about 10% too narrow.", "With spin–orbit coupling a gap in r²SCAN+rVV10 is usually too narrow, so it needn't be nearer the real one than the gap without."], "values": {"electron_mass_mₑ": 0.6, "electron_masses_by_direction_mₑ": {"along b": 0.38, "at 6° from a": 0.55, "at 6° from the normal to the ab plane": 1.7}, "electron_density_of_states_mass_mₑ": 0.66, "effective_density_of_conduction_states_at_300_K_per_cm3": 1.4e+19, "conduction_bottom_at": "zone-boundary point k = (0, 0, 0.5)", "distance_to_the_next_conduction_band_eV": 0.59, "hole_mass_mₑ": 1.7, "hole_masses_by_direction_mₑ": {"at 2° from a": 1.0, "along b": 2.4, "at 2° from the normal to the ab plane": 3.1}, "hole_density_of_states_mass_mₑ": 2.7, "effective_density_of_valence_states_at_300_K_per_cm3": 1.1e+20, "valence_top_at": "zone-boundary point k = (0, 0.5, 0.5)", "distance_to_the_next_valence_band_eV": 0.57}, "structure": {"cell": {"a": 8.759, "b": 5.005, "c": 8.908, "beta": 108.64}, "sites": [["Cs", "1a", 0, 0, 0], ["Cs", "1e", 0.5, 0.5, 0], ["Na", "1f", 0, 0.5, 0.5], ["Tl", "1g", 0.5, 0, 0.5], ["I", "2m", 0.2251, 0, 0.709], ["I", "2n", 0.248, 0.5, 0.2856]], "relaxed_in": "r²SCAN+rVV10", "starting_structure": "a calculated one from the Alexandria database"}, "ground_state": {"method": "r²SCAN+rVV10", "program": "dft", "energy_above_hull_meV_per_atom": 54, "magnetic_order": "none"}, "run_times": {"this_property": ["r²SCAN+rVV10 single point with band energies, 6 runs (8 atoms, 32 k-points): from 4 s (bands at 46 k-points) to 31 s (bands at 320 k-points) on 16 vCPUs, summing to 1.7 min.", "BoltzTraP2, band interpolation and Boltzmann transport (8 atoms, 3 bands, 627 irreducible k-points): 17 s on 4 vCPUs (AMD EPYC).", "Together these used 29 vCPU-minutes."]}}